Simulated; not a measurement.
{"reaction": "[Ca(OH)2]2 → 2 Ca(OH)2", "what": "Splitting the dimer of dihydroxocalcium, in the gas", "ligands": {"OH": "hydroxo"}, "about": "Each species is calculated as one uncharged molecule in vacuum, in its lowest form found, whatever its form in a real solid, liquid or vapour. Molecules are chosen to fill series, and some have never been made.", "series": ["Splitting the dimer of M(OH)2, in the gas", "Splitting the dimer of CaZ2, in the gas"], "method": {"program": "The DFT code, in Gaussian basis sets, with all electrons and scalar relativity (X2C).", "structures": "Shapes, conformers and spins were searched with the learned potential OrbMol-v2. The lowest few of each spin were then relaxed in PBE0-D3(BJ), which also gave the harmonic vibrations. That used x2c-TZVPPall on C and H, and the energies' basis on other atoms.", "energies": "Single points on those structures, each with a search for lower electronic states, in x2c-TZVPPall (quadruple zeta from K on) with added diffuse functions, and with no counterpoise correction. Open shells are unrestricted, and so is a singlet where that lowers it. Each species has the spin that is lowest in ωB97M-V, which is the main method. ωB97M(2) is a double hybrid.", "CCSD(T)": "On restricted Hartree–Fock orbitals, in x2c-TZVPPall, plus MP2's change on going to x2c-QZVPPall with added diffuse functions. Hf to Hg instead have cc-pwCVTZ-PP and cc-pwCVQZ-PP, with core potentials. The valence is correlated, with any shells just under it, and the rest is frozen. It isn't extrapolated to a complete basis.", "thermal_terms": "An ideal gas at 1 bar, of rigid rotors with PBE0-D3(BJ)'s unscaled harmonic vibrations. The entropy of modes under about 100 cm⁻¹ is damped by Grimme's formula. Only one conformer counts, so entropies and free energies of floppy molecules are rough. All the methods share these terms, and the spin–orbit shift.", "charges_and_bond_orders": "Intrinsic charges and spin populations come from the DFT code's own form of intrinsic atomic orbitals, and bond orders are Wiberg–Mayer indices in similar orbitals.", "spin_orbit_coupling": "Only degenerate radicals' first-order lowering is counted, from their PBE0 orbitals, or for a free atom from the DFT code's built-in PBE atom."}, "check_against_measurements": "This reaction counts as unchecked, as the check had too few cases like it. On 20 measured enthalpies of splitting dimers (halides of Li, Na, K, Al, Ga, In, Sn and Fe, and Al2Me6), ωB97M-V is off by a mean of 5 kJ/mol (3.1%), and passes the marks that were set beforehand.", "check_of_the_search": "Of 139 random reactions that were searched again, with 2.5 times the effort and other random starts, 0 of 263 species and 2 of 32 saddles came out over 4 kJ/mol lower. The largest fall in a barrier was 41 kJ/mol (13%). The reaction enthalpies moved by a mean of 0.1 kJ/mol (0.04%). That leaves out 1 whose repeat hadn't ended.", "products_less_reactants": {"enthalpy_at_298_K_kJ_per_mol": {"ωB97M-V": 254.3, "PBE0-D3(BJ)": 252.4, "r²SCAN-D4": 252.7, "ωB97M(2)": 258.0, "CCSD(T)": 265.9}, "agreement": "The 5 values agree on its sign. They span 14 kJ/mol, or 5% of ωB97M-V's.", "its_parts_kJ_per_mol": {"ωB97M-V electronic energy": 257.0, "spin–orbit shift": 0.0, "PBE0-D3(BJ) zero-point energy": -5.3, "heating to 298 K": 2.6}, "PBE0-D3(BJ)_entropy_at_298_K_J_per_mol_K": 154, "ωB97M-V_Gibbs_energy_at_1_bar_kJ_per_mol": {"298 K": 208, "500 K": 178, "700 K": 148}, "D3(BJ)_dispersion's_part_of_PBE0's_value_kJ_per_mol": 7.7}, "ceilings_on_the_rate": {"method": "A rough ceiling, as no path was searched: the equilibrium constant, times the rate at which the two products would rejoin if every collision of hard spheres 5 Å across did so, and at most kT/h. A barrier to rejoining, a change of spin or the need to line up makes the real rate lower, perhaps by powers of ten. It's the forward rate alone, in the high-pressure limit, so a small molecule at a reactor's pressure can be far slower, and a surface far faster. The rates aren't checked against measurements, and an error of 10 kJ/mol changes one 8-fold at 300 °C. The methods share their entropies, whose error can be tenfold too, and isn't in the spread.", "200 °C": {"log10_of_the_rate_per_s": {"ωB97M-V": -10.6, "PBE0-D3(BJ)": -10.4, "r²SCAN-D4": -10.4, "ωB97M(2)": -11.0, "CCSD(T)": -11.8}, "spread_across_methods_in_powers_of_ten": 1.5, "in_ωB97M-V": {"set_by": "the products' parting", "ΔH_kJ_per_mol": 253, "log10_of_the_prefactor_of_exp(−ΔH/RT)_per_s": 17.4}}, "300 °C": {"log10_of_the_rate_per_s": {"ωB97M-V": -5.8, "PBE0-D3(BJ)": -5.6, "r²SCAN-D4": -5.6, "ωB97M(2)": -6.1, "CCSD(T)": -6.8}, "spread_across_methods_in_powers_of_ten": 1.2, "in_ωB97M-V": {"set_by": "the products' parting", "ΔH_kJ_per_mol": 252, "log10_of_the_prefactor_of_exp(−ΔH/RT)_per_s": 17.3}}, "400 °C": {"log10_of_the_rate_per_s": {"ωB97M-V": -2.4, "PBE0-D3(BJ)": -2.2, "r²SCAN-D4": -2.3, "ωB97M(2)": -2.7, "CCSD(T)": -3.3}, "spread_across_methods_in_powers_of_ten": 1.0, "in_ωB97M-V": {"set_by": "the products' parting", "ΔH_kJ_per_mol": 252, "log10_of_the_prefactor_of_exp(−ΔH/RT)_per_s": 17.1}}}, "species": [{"species": "[Ca(OH)2]2", "name": "dihydroxocalcium dimer", "formula": "H4Ca2O4", "spin": "singlet", "starts_relaxed": {"by the learned potential": 72, "by DFT, until clearly higher": 2}, "in_PBE0-D3(BJ)": {"bonds_to_the_centre": [{"ligand": "OH", "count": 2, "distances_Å": {"Ca–O": 2.017}, "bond_order": 0.37, "relaxed_force_constant_N_per_m": 240, "ligand's_intrinsic_charge_e": -0.95}, {"ligand": "OH", "count": 2, "binds": "bridging", "distances_Å": {"Ca–O": [2.23, 2.231]}, "sum_of_those_bonds'_orders": 0.41, "ligand's_intrinsic_charge_e": -0.91}], "angles_degrees": {"O–Ca–O": [80, 140]}, "distance_between_the_centres_Å": 3.406, "bond_order_between_the_centres": 0.0, "centre's_charge_e": {"intrinsic": 1.86, "Bader": 1.64}, "dipole_moment_D": 0.04, "highest_filled_level_eV": -7.05, "orbital_gap_eV": 5.93, "zero_point_energy_kJ_per_mol": 135.6, "entropy_at_298_K_J_per_mol_K": 414, "strongest_harmonic_infrared_bands_[cm⁻¹,km/mol]": [[349, 252], [382, 234], [400, 146], [420, 439], [588, 753]], "atoms_Å": "Ca 0.000 0.000 0.000; O 1.569 -1.128 0.577; H 2.307 -1.661 0.851; O -0.868 2.023 0.355; H -0.561 2.735 0.911; Ca -2.662 1.894 -0.965; O -4.244 3.011 -1.526; H -4.991 3.537 -1.791; O -1.791 -0.129 -1.322; H -2.100 -0.841 -1.877"}}, {"species": "Ca(OH)2", "name": "dihydroxocalcium", "formula": "H2CaO2", "spin": "singlet", "starts_relaxed": {"by the learned potential": 32, "by DFT, until clearly higher": 3}, "in_PBE0-D3(BJ)": {"bonds_to_the_centre": [{"ligand": "OH", "count": 2, "distances_Å": {"Ca–O": 2.023}, "bond_order": 0.37, "relaxed_force_constant_N_per_m": 243, "ligand's_intrinsic_charge_e": -0.96}], "angles_degrees": {"O–Ca–O": [179]}, "centre's_charge_e": {"intrinsic": 1.91, "Bader": 1.65}, "dipole_moment_D": 0.05, "highest_filled_level_eV": -7.2, "orbital_gap_eV": 6.04, "zero_point_energy_kJ_per_mol": 65.2, "entropy_at_298_K_J_per_mol_K": 284, "strongest_harmonic_infrared_bands_[cm⁻¹,km/mol]": [[414, 541], [426, 2], [626, 417], [4008, 89]], "atoms_Å": "Ca 0.000 0.000 0.000; O 0.492 0.145 -1.957; H 0.722 0.212 -2.877; O -0.510 -0.155 1.951; H -0.752 -0.227 2.868"}}], "notes_on_the_results": {"remarks": ["The dimer is bridged by 2 OH."]}, "run_times": ["search over shapes, conformers and spins, with the learned potential OrbMol-v2, 2 runs (5 to 10 atoms): 17 to 128 s each on 4 vCPUs (AMD EPYC, Intel Xeon).", "PBE0-D3(BJ) relaxations and vibrations, in the DFT code, 2 runs (5 to 10 atoms): 48 to 174 s each on 4 vCPUs (AMD EPYC).", "single points in four functionals, with PBE0's charges and bond orders, in the DFT code, 2 runs (5 to 10 atoms): 25 to 80 s each on 4 vCPUs (AMD EPYC).", "CCSD(T) in a triple-zeta basis, and MP2 in a quadruple-zeta one, in the DFT code (10 atoms): 44 s on 16 vCPUs (AMD EPYC).", "CCSD(T) in a triple-zeta basis, and MP2 in a quadruple-zeta one, in the DFT code (5 atoms): 8 s on 8 vCPUs (AMD EPYC)."]}